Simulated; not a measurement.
{"formula": "TiVW", "space_group": "P-1", "property": "electric field gradients and quadrupole couplings", "method": {"name": "r²SCAN", "program": "dft", "known_error": "In our tests on 74 crystals, none a known magnet or with a U, 83 quadrupole couplings lay typically 10% from the measured ones, but small ones can be far off, and in four salts with nearly degenerate d orbitals Fe's Mössbauer splittings were mostly 1.6 to 3 times too large."}, "notes": ["The gradients are for atoms at rest. Vzz is the tensor's principal value of largest size. A coupling is the size of eQVzz/h, for the isotope's tabulated quadrupole moment Q (Stone, IAEA, INDC(NDS)-0833, 2021).", "Spin–orbit coupling is left out, which can move the gradients at and beside W. In our tests it moved some heavy elements' by next to nothing, and Bi's in Bi₂Se₃ by over half.", "We haven't compared a gradient at W with measurement, so the known error doesn't cover it.", "The gradients are those of the magnetic state, whose order, uneven filling of the orbitals or slight distortion can give a site a gradient or an asymmetry that the structure's symmetry forbids. Where it makes a site's atoms differ, the largest is given. An NQR line leaves out the hyperfine field of that order, which would split it.", "The remaining notes are on the crystal's structure and ground state.", "The crystal's structure is within 0.1 Å of space group C2/m."], "caution": "Some of these results are doubtful; see the notes after them.", "structure": {"cell": {"a": 2.722, "b": 2.751, "c": 13.143, "alpha": 89.22, "beta": 89.17, "gamma": 69.27}, "sites": [["Ti", "2i", 0.2224, 0.2295, 0.4056], ["V", "2i", 0.2443, 0.2453, 0.0748], ["W", "2i", 0.2657, 0.2614, 0.7658]], "relaxed_in": "r²SCAN", "starting_structure": "a calculated one from the Alexandria database"}, "values": {"sites": {"Ti": {"Vzz_1e21_V_per_m2": 2.35, "asymmetry": 0.98, "isotope": "49Ti", "quadrupole_coupling_size_MHz": 14.0, "highest_NQR_line_MHz": 2.7}, "V": {"Vzz_1e21_V_per_m2": -0.3, "asymmetry": 0.57, "Vzz_axis": "along c", "isotope": "51V", "quadrupole_coupling_size_MHz": 0.377, "highest_NQR_line_MHz": 0.078}, "W": {"Vzz_1e21_V_per_m2": 13.5, "asymmetry": 0.86}}}, "ground_state": {"method": "r²SCAN", "program": "dft", "energy_above_hull_meV_per_atom": 72, "magnetic_order": "antiferromagnetic"}, "notes_on_the_results": {"notes": ["At V, a coarser mesh of k-points changes the gradient by 20%.", "By Löwdin's projections, V's d orbitals hold 3.98 electrons, and dxy + dx²−y² − (dxz + dyz)/2 − dz² is −0.12, with z along the axis of Vzz. These counts move charge from anions to cations, so they compare only between sites with like neighbours, and to about 0.03 electron. A positive imbalance makes Vzz more positive, but uneven p orbitals, which aren't counted, often outweigh it.", "At Ti and W, a coarser mesh of k-points may change the gradient by up to a quarter, or by 0.04 × 10²¹ V/m² where it is small.", "Where the asymmetry is near 1, Vzz's sign and axis say little.", "The remaining notes are on the crystal's structure and ground state.", "The crystal's relaxation began in space group Cmme with 6 atoms in the primitive cell, and didn't keep that symmetry.", "Only some starts reach its moments, and DFT often gives such a metal moments that the real one lacks, so this one's may not be real."]}, "run_times": {"this_property": ["r²SCAN single point with electric field gradients, 2 runs (12 atoms, spin-polarised): 79 s (480 k-points) and 3.3 min (1,080 k-points) on 16 vCPUs (Intel Xeon).", "r²SCAN single point (12 atoms, 512 k-points, spin-polarised): 95 s on 16 vCPUs (Intel Xeon).", "Together these used 99 vCPU-minutes."]}}